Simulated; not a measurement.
{"formula": "Y4MnSn8", "space_group": "Pmm2", "property": "electric field gradients and quadrupole couplings", "method": {"name": "r²SCAN", "program": "dft", "known_error": "In our tests on 74 crystals, none a known magnet or with a U, 83 quadrupole couplings lay typically 10% from the measured ones, but small ones can be far off, and in four salts with nearly degenerate d orbitals Fe's Mössbauer splittings were mostly 1.6 to 3 times too large."}, "notes": ["The gradients are for atoms at rest. Vzz is the tensor's principal value of largest size. A coupling is the size of eQVzz/h, for the isotope's tabulated quadrupole moment Q (Stone, IAEA, INDC(NDS)-0833, 2021). A site's number counts its element's sites in the structure's order.", "Spin–orbit coupling is left out, which can move the gradients at and beside Sn. In our tests it moved some heavy elements' by next to nothing, and Bi's in Bi₂Se₃ by over half.", "The gradients are those of the magnetic state, whose order, uneven filling of the orbitals or slight distortion can give a site a gradient or an asymmetry that the structure's symmetry forbids. Where it makes a site's atoms differ, the largest is given. An NQR line leaves out the hyperfine field of that order, which would split it.", "The remaining notes are on the crystal's structure and ground state.", "r²SCAN can give a metal moments that are too large, or that the real one lacks, and can choose the wrong order."], "caution": "Some of these results are doubtful; see the notes after them.", "structure": {"cell": {"a": 4.443, "b": 4.348, "c": 17.315}, "sites": [["Y", "1a", 0, 0, 0], ["Y", "1b", 0, 0.5, 0.1972], ["Y", "1c", 0.5, 0, 0.4838], ["Y", "1d", 0.5, 0.5, 0.6993], ["Mn", "1a", 0, 0, 0.7749], ["Sn", "1a", 0, 0, 0.3426], ["Sn", "1a", 0, 0, 0.6267], ["Sn", "1b", 0, 0.5, 0.5136], ["Sn", "1b", 0, 0.5, 0.8646], ["Sn", "1c", 0.5, 0, 0.1604], ["Sn", "1c", 0.5, 0, 0.8604], ["Sn", "1d", 0.5, 0.5, 0.0452], ["Sn", "1d", 0.5, 0.5, 0.337]], "relaxed_in": "r²SCAN", "starting_structure": "a guess, made by putting other elements into a known structure and scaling its cell"}, "values": {"sites": {"Y1": {"Vzz_1e21_V_per_m2": -1.62, "asymmetry": 0.8}, "Y2": {"Vzz_1e21_V_per_m2": -0.79, "asymmetry": 0.39}, "Y3": {"Vzz_1e21_V_per_m2": -1.15, "asymmetry": 0.12}, "Y4": {"Vzz_1e21_V_per_m2": 3.36, "asymmetry": 0.21}, "Mn": {"Vzz_1e21_V_per_m2": 0.98, "asymmetry": 0.59, "Vzz_axis": "along b", "isotope": "55Mn", "quadrupole_coupling_size_MHz": 7.84, "highest_NQR_line_MHz": 2.22}, "Sn1": {"Vzz_1e21_V_per_m2": -13.9, "asymmetry": 0.03}, "Sn2": {"Vzz_1e21_V_per_m2": 6.57, "asymmetry": 0.58}, "Sn3": {"Vzz_1e21_V_per_m2": -21.7, "asymmetry": 0.99}, "Sn4": {"Vzz_1e21_V_per_m2": 21.0, "asymmetry": 0.54}, "Sn5": {"Vzz_1e21_V_per_m2": 19.0, "asymmetry": 0.8}, "Sn6": {"Vzz_1e21_V_per_m2": 18.5, "asymmetry": 0.79}, "Sn7": {"Vzz_1e21_V_per_m2": 15.8, "asymmetry": 0.89}, "Sn8": {"Vzz_1e21_V_per_m2": -15.3, "asymmetry": 0.07}}}, "ground_state": {"method": "r²SCAN", "program": "dft", "energy_above_hull_meV_per_atom": 41, "magnetic_order": "antiferromagnetic"}, "notes_on_the_results": {"notes": ["By Löwdin's projections, Mn's d orbitals hold 5.68 electrons, and dxy + dx²−y² − (dxz + dyz)/2 − dz² is +0.07, with z along the axis of Vzz. These counts move charge from anions to cations, so they compare only between sites with like neighbours, and to about 0.03 electron. A positive imbalance makes Vzz more positive, but uneven p orbitals, which aren't counted, often outweigh it.", "At Y1, Y2, Y3, Y4, Sn1, Sn2, Sn3, Sn4, Sn5, Sn6, Sn7 and Sn8, a coarser mesh of k-points may change the gradient by up to a quarter, or by 0.04 × 10²¹ V/m² where it is small.", "Where the asymmetry is near 1, Vzz's sign and axis say little."]}, "run_times": {"this_property": ["r²SCAN single point with electric field gradients, 2 runs (26 atoms, spin-polarised): 87 s (80 k-points) and 2.3 min (144 k-points) on 16 vCPUs (AMD EPYC).", "r²SCAN single point (26 atoms, 128 k-points, spin-polarised): 1.8 min on 16 vCPUs (AMD EPYC).", "Together these used 89 vCPU-minutes."]}}